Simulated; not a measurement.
{"formula": "ScZr2P2", "space_group": "P4/mbm", "property": "Bader charges", "method": {"name": "r²SCAN, with Bader's analysis of the density", "program": "our DFT code", "known_error": "In our tests on over 100 crystals, our DFT code's and VASP's mean charges of an element differed by 0.01 e in the median, and by about 0.3 e at most, in perchlorates, where our DFT code's match a calculation with all the electrons."}, "notes": ["A Bader charge is not an oxidation state: in a salt it's usually smaller, and in an alloy it also counts how the atoms share the space.", "Our own script averages the atoms' charges, and gives any maximum of the density on a bond between two like atoms of a non-metal or metalloid to those atoms.", "Electrons between the atoms, as in an electride, count as an atom's unless the density has a maximum there."], "values": {"mean_charges_e": {"Sc": 1.31, "Zr": 1.2, "P": -1.85}, "mean_basin_volumes_Å3": {"Sc": 12.2, "Zr": 16.3, "P": 22.4}}, "structure": {"cell": {"a": 7.091, "c": 3.565}, "sites": [["Sc", "2a", 0, 0, 0], ["Zr", "4h", 0.1555, 0.6555, 0.5], ["P", "4g", 0.3565, 0.8565, 0]], "relaxed_in": "r²SCAN", "starting_structure": "a calculated one from the Alexandria database"}, "ground_state": {"method": "r²SCAN", "program": "our DFT code", "energy_above_hull_meV_per_atom": 56, "magnetic_order": "none"}, "run_times": {"this_property": ["Our DFT code, r²SCAN single point with Bader charges (10 atoms, 504 k-points): 25 s on 4 vCPUs (AMD EPYC)."]}}